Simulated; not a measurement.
{"formula": "Y4Ga2O9", "space_group": "P2_1/c", "property": "band gap under pressure", "method": {"name": "r²SCAN, from cells of slightly less and more volume with the shape and atoms relaxed, at 0 K", "program": "dft", "known_error": "In our tests of r²SCAN on nine mostly stiff crystals without moments, the gap's dE/d ln V was on average 1.0 eV from the measured one and its dE/dP 7 meV per GPa, though a soft crystal's error per GPa can be many times that."}, "notes": ["The remaining notes are on the crystal's structure and ground state.", "The gap in r²SCAN is typically 20 to 30% too narrow, by our tests."], "values": {"gap_slope_with_pressure_meV_per_GPa": 28.1, "gap_slope_with_log_volume_eV": -3.46, "least_direct_gap_slope_with_log_volume_eV": -3.46, "hydrostatic_bulk_modulus_GPa": 123}, "structure": {"cell": {"a": 7.359, "b": 10.535, "c": 11.307, "beta": 107.87}, "sites": [["Y", "4e", 0.0841, 0.115, 0.4095], ["Y", "4e", 0.236, 0.6183, 0.7201], ["Y", "4e", 0.2741, 0.1001, 0.7995], ["Y", "4e", 0.4079, 0.6309, 0.058], ["Ga", "4e", 0.0851, 0.6729, 0.3914], ["Ga", "4e", 0.4463, 0.1678, 0.1209], ["O", "4e", 0.0251, 0.5149, 0.3266], ["O", "4e", 0.0351, 0.2345, 0.7478], ["O", "4e", 0.1179, 0.7393, 0.5455], ["O", "4e", 0.1882, 0.0058, 0.6052], ["O", "4e", 0.3136, 0.2356, 0.9719], ["O", "4e", 0.3213, 0.7315, 0.387], ["O", "4e", 0.3342, 0.0009, 0.3915], ["O", "4e", 0.4333, -0.0018, 0.141], ["O", "4e", 0.4783, 0.2467, 0.7688]], "relaxed_in": "r²SCAN", "starting_structure": "a calculated one from the Materials Project"}, "ground_state": {"method": "r²SCAN", "program": "dft", "energy_above_hull_meV_per_atom": 29, "band_gap_eV": 4.28, "magnetic_order": "none"}, "notes_on_the_results": {"notes": ["With 2% less and more volume (steps of 0.02 in ln V), and the shape and atoms relaxed, the pressure changes by +2.51 and −2.41 GPa, which is a bulk modulus of 123 GPa. Each 1% of volume changes a by 0.36%, b by 0.32% and c by 0.35%, and the angles too.", "The r²SCAN gap changes by +68 meV when squeezed and by −70 meV when stretched, so dE/d ln V is −3.46 eV and dE/dP is 28.1 meV per GPa.", "The gap stays direct, so the least direct gap has nearly the same slope."]}, "run_times": {"this_property": ["r²SCAN relaxation in a fixed cell, 7 runs (60 atoms, 48 k-points): from 33 s (3 steps) to 2.0 min (4 steps) on 16 vCPUs, summing to 7.4 min.", "r²SCAN single point with band energies, 3 runs (60 atoms, bands at 22 k-points): from 29 s (16 k-points) to 33 s (12 k-points) on 16 vCPUs (Intel Xeon), summing to 93 s.", "Together these used 2.4 vCPU-hours."]}}